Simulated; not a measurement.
{"step": "TiCp(NH)Cl2* → Ti(HCl)CpNCl*", "abbreviations": {"Cp": "cyclopentadienyl, C5H5"}, "face": "TiN(100)", "about": "Part of a network of reactions for the thermal atomic layer deposition of TiN on itself. The slab was cut from the crystal at rev-vdW-DF2's lattice (a = 4.230 Å), and is 6.4 Å thick, with its lowest 50% of atoms held and N and Ti outermost. In rev-vdW-DF2 it had the lowest surface energy of 6 endings with the film's own formula, of 6 low-index faces that aren't polar, each in its smallest cell. In rev-vdW-DF2's tests of this slab with Cl, CO and an adatom, a finer k-mesh than the energies' moved an energy of adsorption by up to 0.03 eV (1.4%), a wider cell (where the site was the same) by 0.010 eV (0.5%), and more held layers by 0.12 eV (6.2%), where the percentages are of those energies' mean size. Its low work function can bring the program's warning of density in the vacuum, but 7.5 Å more vacuum moved the energies of NH₃, NH₂ and Br by under 0.001 eV (0.1% of their binding). Vibrations are taken on a rigid slab, so by the reduced mass the stretch of a bond to one of its N, other than H's, can be a quarter or more too low.", "method": "Plane-wave PAW DFT in our DFT code. rev-vdW-DF2 made the structures and vibrations, from starts that learned potentials proposed, and r²SCAN+rVV10, optB88-vdW and RPBE are single points on those structures. optB88-vdW is close kin to rev-vdW-DF2, so their agreement shows little, and RPBE has no dispersion, so it binds large fragments too weakly. A star marks what is adsorbed. Each fragment is alone in its cell on a clean face, where a film that grows is crowded and rough. Energies are electronic, with no zero-point energy unless they say so. The slab is Ti48N48, with its lowest 48 atoms held, in a cell of 1.07 nm² by 25 Å, with a dipole correction. Its k-mesh is 2×2 shifted for structures and 3×3 for energies, which are extrapolated from a Gaussian smearing of 0.2 eV. Each energy had a search for lower electronic states. rev-vdW-DF2's also tested for a magnet, and the other methods have spin only where it found one. Wavenumbers are with the slab held still, so by the reduced mass the stretch of a bond to one of its atoms is too low, by up to about half where that atom is much the lighter. Reactants and products are each at their lowest found, and apart, from runs that aren't among those timed here. Atoms count as bonded within 1.22 times the sum of their covalent radii plus 0.1 Å, and hollows of different stacking aren't told apart.", "search": "The learned potential PET-MAD began 36 scans and 80 guesses with the bonds half made, and refined the lowest. DFT tried 1 of the lowest paths, and a lower one may exist. Moves between sites and conformers are taken to be faster than the step. One calculator jumped between all these structures, which is the likely cause of any warning on its trajectory's energy.", "known_errors": ["Against 15 barriers of small molecules on Ru, Rh, Ir and NiAl, derived from measurements (three are those of functionals that match molecular beams, one of them RPBE), the mean absolute error was 0.41 eV (46% of the mean size) in rev-vdW-DF2, 0.50 (55%) in r²SCAN+rVV10, 0.35 (39%) in optB88-vdW and 0.16 (18%) in RPBE. On average rev-vdW-DF2 put the 7 from the gas 0.56 eV (77%) too low, the 5 splittings on the surface 0.29 eV (31%) too low and the 3 recombinations 0.28 eV (22%) too high. In rev-vdW-DF2, 29 differences between them of over 0.2 eV (0.87 on average) were 58% off, and 86% had the right sign. So rev-vdW-DF2 missed our pass mark (0.2 eV and 25%, with differences under 50% off and 85% right in sign). RPBE met it. Trends between faces are barely tested. No measured case had a halogen, a precursor or a large ligand, or was on Mo or a silicide.", "In all 26 whole reactions that were checked against tabulated enthalpies (of metal halides, carbonyls and RuO₄), all four methods put the way from the gaseous precursor to the film too far uphill, by a mean 1.6 to 1.9 eV a molecule (47% to 57% of the mean size). Their spread doesn't show this error, and how it's shared among the steps is unknown.", "A random 162 steps were searched again on PET-MAD alone, about three times as hard and from another seed. In rev-vdW-DF2 its top was over 0.1 eV lower (about 14% of a typical barrier) in 24, and that much higher in 11. Only 10 of the lower ones were converged saddles that lead to the products, and those were at most 0.5 eV lower.", "As a test of the program alone, VASP made r²SCAN+rVV10 single points on the same structures for 1099 steps of smaller fragments without spin. Its barriers differed from our DFT code's by a mean 0.004 eV (0.6% of their mean size), and by at most 0.03."], "outcome": "On the lowest proposed path DFT couldn't converge this step's saddle, so the barrier is only an estimate, which may be too high or too low. The top is no stationary point: DFT relaxed it with its reacting coordinates held where PET-MAD's path was highest, and with springs on any other bond within the adsorbate that was about to part. ", "reaction_energy_eV": {"rev-vdW-DF2": 2.73, "r²SCAN+rVV10": 2.8, "optB88-vdW": 2.7, "RPBE": 2.45, "range": "0.35 eV, 13% of their mean size (0.10 eV without RPBE)", "signs": "agree"}, "in_rev-vdW-DF2": {"apart": {"TiCp(NH)Cl2*": "Ti to 1 Ti; Cl to 1 Ti (×2); N to 1 Ti", "Ti(HCl)CpNCl*": "Ti to 1 Ti; Cl to 1 Ti; N to 1 Ti"}, "at_the_top": {"bonds_to_the_slab_Å": {"Ti1–N(s)": [2.22], "Ti1–Ti(s)": [2.84, 2.96, 3.34], "Cl12–Ti(s)": [2.5], "Cl13–Ti(s)": [2.95], "N14–Ti(s)": [1.81]}, "own_bonds_Å": {"Ti1–C2": 2.47, "Ti1–C4": 2.48, "C2–C4": 1.41, "Ti1–C6": 2.45, "C4–C6": 1.42, "Ti1–C8": 2.38, "C6–C8": 1.41, "Ti1–C10": 2.36, "C2–C10": 1.43, "C8–C10": 1.43, "Ti1–Cl12": 2.63, "Ti1–Cl13": 2.83, "Ti1–N14": 1.8, "Cl13–H15": 1.28}, "bader_charge_e": -0.76, "bader_charges_e": {"Ti1": 1.66, "C2": -0.11, "C4": -0.13, "C6": -0.12, "C8": -0.1, "C10": -0.27, "Cl12": -0.71, "Cl13": -0.3, "N14": -1.2}, "work_function_eV": {"clean": 3.17, "with_it": 3.65}, "d_band_centre_of_the_bonded_atoms_when_clean_eV": 0.79, "largest_move_of_a_slab_atom_Å": 0.41, "wavenumbers_cm-1": "262i 19i 56 69 73 78 80 97 122 158 179 188 202 227 257 282 301 349 589 592 646 692 769 778 800 829 834 875 883 1001 1008 1052 1053 1123 1246 1353 1356 1419 1432 2891 3080 3130 3141 3152 3157"}}, "notes": ["In rev-vdW-DF2, r²SCAN+rVV10, optB88-vdW the top lies below the reactants or the products, so the barrier is only the rise to the higher of those."], "run_times": ["a search for a fragment's poses with the learned potential PET-MAD (111 atoms): 649 s on 16 vCPUs (AMD EPYC).", "a search for a step's saddles with the learned potential PET-MAD (111 atoms): 3,647 s on 16 vCPUs (AMD EPYC).", "rev-vdW-DF2 search for a saddle and its ends in our DFT code, with the learned potential PET-MAD choosing the steps (111 atoms): 1,554 s on 16 vCPUs (Intel Xeon).", "rev-vdW-DF2 relaxation of a slab in our DFT code (96 atoms): 72 s on 16 vCPUs (Intel Xeon).", "rev-vdW-DF2 single point on a slab in our DFT code, with a search for lower electronic states, 3 runs (96 to 111 atoms): 53 to 700 s each on 16 vCPUs (AMD EPYC, Intel Xeon).", "r²SCAN+rVV10 single point on a slab in our DFT code, with a search for lower electronic states, 2 runs (96 to 111 atoms): 141 to 407 s each on 16 vCPUs (AMD EPYC).", "optB88-vdW single point on a slab in our DFT code, with a search for lower electronic states, 2 runs (96 to 111 atoms): 53 to 72 s each on 16 vCPUs (AMD EPYC).", "RPBE single point on a slab in our DFT code, with a search for lower electronic states, 2 runs (96 to 111 atoms): 45 to 125 s each on 16 vCPUs (AMD EPYC, Intel Xeon).", "rev-vdW-DF2 force constants of an adsorbate by finite differences in our DFT code, 3 runs (111 atoms): 627 to 1,502 s each on 16 vCPUs (AMD EPYC, Intel Xeon)."]}